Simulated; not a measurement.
{"title": "Electromigration barriers: the Pt adatom on Pt2Si(101)", "crystal": {"formula": "Pt2Si", "structure": "space group I4/mmm", "space group": "I4/mmm (139)", "r²SCAN conventional cell's edges in Å, and its angles": [3.944, 3.944, 5.959, 90.0, 90.0, 90.0]}, "face": "An ideal cut, bare and relaxed, with no search for a reconstruction or segregation. It has Pt outermost. Of this plane's 3 ideal cuts it's the lowest in r²SCAN, at the exact composition. Of the 5 densest lattice planes that were compared, this has the lowest r²SCAN surface energy, as the mean of a cut's two sides. Those cuts are all between whole layers. A face with only part of its top layer wasn't among them, and can be lower.", "method": "Plane-wave PAW DFT, in a periodic slab of 72 atoms, 8.0 Å thick, with its lowest layers held, about 15 Å of vacuum and a dipole correction, at the perfect crystal's lattice at 0 K, with no spin–orbit coupling or zero-point energy. The learned potential PET-MAD proposed the starting structures, and gives none of the values. Structures and vibrations are r²SCAN's, without spin, with 0.25 eV of Gaussian smearing and k-points about 0.22 Å⁻¹ apart. Energies are single points on an interpolated mesh that is twice as fine, extrapolated from 0.15 eV of smearing to none, each with a search for lower electronic and magnetic states at 0.30 Å⁻¹. PBEsol and RPBE take those structures, scaled to their own volumes of the crystal. The smooth cutoff's middle is 570 eV in r²SCAN and 360 eV in the others. The vibrations of form 2 were run separately, in 8 minutes on an H100, and aren't among its listed runs.", "lab_check": "This method missed its lab check. The main method differed from 11 measured barriers of a metal's own adatom, on faces of Al, Cu, Ir, Rh and W, by 22% on average (9 too high), and gave no value for 1 more. Our limit for passing is 20%. Vacancies, formation energies and compounds' faces are unchecked.", "our_tests": "In r²SCAN, on pure metals, larger slabs moved 47 defects' easiest barriers on average by 5% of their mean size (0.29 eV at most, and 8 by over 10%), their formation energies by 10% (0.22 eV, and 22), and 39 activation energies by 4% (0.28 eV, and 7). Denser k-points moved barriers and activation energies by under 1% on average, and δD's prefactor by up to twofold. Compounds' faces weren't tested so. A search can miss a lower form or route. ", "about": "As this defect travels it carries 1 Pt atom with it. A migration barrier is the highest saddle of the lowest route found on which the defect advances without end, over the lowest form that has the same atoms, which needn't lie on that route. How much it carries depends on its number too, so the activation energy adds its formation energy, with atoms taken from or given to the bulk. That is an effective energy at 300 °C, with the chemical potentials that the bulk's single defects set at the exact composition. δD is its number per area in equilibrium, with its vibrations' entropy, times its diffusion coefficient and an atom's volume, on a terrace with no steps or thermal expansion. Neither δD nor the activation energy is given where it forms for under 0.15 eV in this slab, since a face with so cheap a defect wouldn't stay as it was cut. Rates are from classical harmonic transition-state theory, with the forms in equilibrium with each other, and are poor for barriers under about 0.15 eV. All methods use r²SCAN's vibrations of all the free atoms, in which any mode under 0.4 THz counts as that, but for a saddle's unstable one. Diffusion is that of a walk on the listed hops. A hop with no prefactor of its own takes that of r²SCAN's limiting one, and a form with no vibrations of its own takes the entropy of r²SCAN's lowest. The walk's count of parallel paths can be threefold off. The temperatures stand for a working chip, an accelerated test and the hottest step in making its wiring, at zero pressure. The current's force isn't calculated here. Lengths are in Å, volumes in Å³, charges in e and moments in μB. Bader charges are rough, and are left out where the program found their basins unstable.", "search": {"about": "The potential tried the extra atom's hops, alone and in exchange with a neighbour. The defect could have at most two further misplaced atoms or empty sites, within about 5 Å, and no deeper than 1.6 Å. It sought no saddle over 7 eV. r²SCAN screened the likely hops by single points, and refined the lowest routes by climbing-image elastic bands.", "on the potential": {"forms": 9, "elastic bands": 289}, "in r²SCAN": {"single points": 23, "relaxations": 2, "elastic bands": 2}}, "supercell": [[7.8876, -7.146, 0.0], [7.8876, 7.146, 0.0], [0.0, 0.0, 23.0]], "top layers of the clean face, in r²SCAN": {"Si": {"mean Bader charge": 1.58}, "Pt": {"mean Bader charge": -0.82}}, "forms, with energies over each method's lowest": [{"form": 1, "energy, eV": {"r²SCAN": 0.0, "PBEsol": 0.0, "RPBE": 0.0}, "in r²SCAN": {"parts": [{"part": "Pt adatom", "straight beneath": "Si, 2.2 down", "neighbours": {"Si": "1 at 2.22", "Pt": "1 at 2.72, 2 at 2.74"}, "Bader charge": -0.63}], "structure": {"elements, in order": "Si8Pt16Si16Pt33", "positions": [[1.9719, 0.78, 7.3222], [5.9157, 0.78, 7.3222], [7.8876, 4.353, 7.3222], [7.8876, -2.793, 7.3222], [9.8595, 0.78, 7.3222], [3.9438, -2.793, 7.3222], [11.8314, -2.793, 7.3222], [13.8033, 0.78, 7.3222], [9.8595, -4.0353, 6.5], [3.9438, 2.0224, 8.1444], [5.9157, 3.1107, 6.5], [7.8876, 2.0224, 8.1444], [7.8876, 6.6837, 6.5], [1.9719, -1.5506, 8.1444], [7.8876, -0.4623, 6.5], [9.8595, -1.5506, 8.1444], [9.8595, 3.1107, 6.5], [11.8314, 2.0224, 8.1444], [3.9438, -0.4623, 6.5], [5.9157, -1.5506, 8.1444], [11.8314, -0.4623, 6.5], [13.8033, -1.5506, 8.1444], [5.9157, -4.0353, 6.5], [7.8876, -5.1236, 8.1444], [3.9546, 2.0079, 10.5841], [7.898, 6.7324, 13.9663], [7.8879, 2.0269, 10.5996], [3.9343, -0.4138, 13.9659], [1.9719, -1.556, 10.5991], [5.8904, 3.1712, 13.9697], [9.8597, -1.5347, 10.5792], [5.942, -3.9749, 13.9703], [11.8315, 2.027, 10.5997], [7.8806, -0.4236, 13.9726], [5.9178, -1.5566, 10.5999], [9.8599, 3.1544, 13.9589], [13.8014, -1.5564, 10.5999], [9.8599, -3.9294, 13.7546], [7.8768, -5.1381, 10.5842], [11.8387, -0.4242, 13.9731], [1.9718, 0.8046, 9.7792], [9.8596, -3.9303, 11.3701], [3.926, 1.9948, 13.0158], [1.9725, 0.7568, 14.5851], [5.9173, 0.8191, 9.7791], [5.9141, 3.2183, 11.4337], [7.8783, 1.9979, 13.0288], [5.898, 0.8001, 14.4555], [7.8897, 4.3866, 9.7747], [7.8743, 6.7728, 11.4388], [1.9722, -1.5466, 13.0362], [7.8875, 4.365, 14.4634], [7.8825, -2.7489, 9.7724], [7.8866, -0.3495, 11.4334], [9.8598, -1.5792, 13.0159], [7.867, -2.7516, 14.6009], [9.8597, 0.8329, 9.7833], [9.8596, 3.2327, 11.4524], [11.8412, 1.9979, 13.0286], [9.8598, 0.7822, 14.4508], [3.9418, -2.7594, 9.7748], [3.9573, -0.3731, 11.4385], [5.9434, -1.5949, 13.04], [3.9448, -2.7813, 14.4633], [11.8367, -2.7489, 9.7724], [11.8327, -0.3495, 11.4334], [13.7761, -1.595, 13.0402], [11.8534, -2.7515, 14.6019], [13.8019, 0.819, 9.779], [5.9176, -3.9278, 11.4338], [7.9061, -5.1512, 13.0158], [13.8216, 0.8001, 14.4547], [1.973, 3.1013, 15.9668]]}}}, {"form": 2, "energy, eV": {"r²SCAN": 0.29, "PBEsol": 0.14, "RPBE": 0.28}, "in r²SCAN": {"parts": [{"part": "Pt adatom", "height over the top": 1.34, "straight beneath": "Pt, 2.9 down", "neighbours": {"Pt": "3 at 2.64, 1 at 2.86", "Si": "2 at 2.91, 1 at 3.11"}}], "its vibrations' entropy over form 1's, in k": 0.1}}], "hops, with energies likewise": [{"hop": 1, "from form": 2, "to form": 1, "moves": ["Pt goes 2.24 Å"], "saddle, eV": {"r²SCAN": 0.48, "PBEsol": 0.4, "RPBE": 0.42}, "r²SCAN Vineyard prefactor from form 1, THz": 1.5}, {"hop": 2, "from form": 2, "to form": 1, "moves": ["Pt goes 2.54 Å"], "saddle, eV": {"r²SCAN": 0.64, "PBEsol": 0.54, "RPBE": 0.57}, "r²SCAN Vineyard prefactor from form 1, THz": 2.2}], "directions": {"along [010]": {"the hops in one period of r²SCAN's route, each in some orientation and sense": [1, 1], "limiting hop": {"r²SCAN": 1, "PBEsol": 1, "RPBE": 1}, "migration barrier, eV": {"r²SCAN": 0.48, "PBEsol": 0.4, "RPBE": 0.42, "spread": "0.07 eV, or 17% of their mean size"}, "activation energy, with its formation, eV": {"r²SCAN": 1.89, "PBEsol": 1.91, "RPBE": 1.58, "spread": "0.33 eV, or 18% of their mean size"}, "rates": {"r²SCAN unstable mode, i THz": 1.2, "r²SCAN Vineyard prefactor from form 1, in the fixed cell, THz": 1.5, "log10 of the passages over one such saddle each way, per second, over the number of defects in the lowest form": {"100 °C": {"r²SCAN": 5.7, "PBEsol": 6.7, "RPBE": 6.5, "spread": 1.0}, "300 °C": {"r²SCAN": 8.0, "PBEsol": 8.6, "RPBE": 8.5, "spread": 0.6}, "400 °C": {"r²SCAN": 8.6, "PBEsol": 9.2, "RPBE": 9.0, "spread": 0.6}}}, "log10 of the defect's own diffusion coefficient at 300 °C, in cm²/s": {"r²SCAN": -7.1, "PBEsol": -6.5, "RPBE": -6.6}, "log10 of δD, in cm³/s": {"100 °C": {"r²SCAN": -35.2, "PBEsol": -35.5, "RPBE": -31.0, "spread": 4.5}, "300 °C": {"r²SCAN": -26.3, "PBEsol": -26.4, "RPBE": -23.5, "spread": 2.9}, "400 °C": {"r²SCAN": -23.8, "PBEsol": -24.0, "RPBE": -21.5, "spread": 2.5}}, "limiting saddle, in r²SCAN": {"moving atoms": [{"element": "Pt", "off the straight line": 0.04, "neighbours": {"Si": "1 at 2.35", "Pt": "1 at 2.59, 1 at 2.61, 1 at 2.98"}, "Bader charge": -0.48}], "structure": {"elements, in order": "Si8Pt16Si16Pt33", "positions": [[1.9719, 0.78, 7.3222], [5.9157, 0.78, 7.3222], [7.8876, 4.353, 7.3222], [7.8876, -2.793, 7.3222], [9.8595, 0.78, 7.3222], [3.9438, -2.793, 7.3222], [11.8314, -2.793, 7.3222], [13.8033, 0.78, 7.3222], [9.8595, -4.0353, 6.5], [3.9438, 2.0224, 8.1444], [5.9157, 3.1107, 6.5], [7.8876, 2.0224, 8.1444], [7.8876, 6.6837, 6.5], [1.9719, -1.5506, 8.1444], [7.8876, -0.4623, 6.5], [9.8595, -1.5506, 8.1444], [9.8595, 3.1107, 6.5], [11.8314, 2.0224, 8.1444], [3.9438, -0.4623, 6.5], [5.9157, -1.5506, 8.1444], [11.8314, -0.4623, 6.5], [13.8033, -1.5506, 8.1444], [5.9157, -4.0353, 6.5], [7.8876, -5.1236, 8.1444], [3.9366, 2.0251, 10.5935], [7.8717, 6.7062, 13.9372], [7.8761, 2.0103, 10.5934], [3.9546, -0.4789, 13.9322], [1.9758, -1.5585, 10.5752], [5.9082, 3.1707, 13.928], [9.8578, -1.5577, 10.6032], [5.9411, -3.9929, 13.9555], [11.8369, 2.0181, 10.5893], [7.8598, -0.3926, 13.9728], [5.9139, -1.5545, 10.596], [9.8464, 3.1429, 13.9421], [13.809, -1.5416, 10.5722], [9.8815, -3.9581, 14.0745], [7.9035, -5.1152, 10.6095], [11.8392, -0.3619, 13.934], [1.9772, 0.8252, 9.7783], [9.859, -3.9107, 11.4561], [3.9127, 2.0108, 12.9999], [1.989, 0.6337, 14.4721], [5.9082, 0.8172, 9.7797], [5.9154, 3.2223, 11.4268], [7.8568, 1.9773, 13.0331], [5.8452, 0.8264, 14.5257], [7.8899, 4.3908, 9.7756], [7.8999, 6.8057, 11.4231], [1.9602, -1.6271, 12.9841], [7.8731, 4.3564, 14.4626], [7.8877, -2.7525, 9.782], [7.8872, -0.3611, 11.4401], [9.8729, -1.5794, 13.0469], [7.886, -2.7566, 14.4868], [9.854, 0.8142, 9.7771], [9.8499, 3.1929, 11.4265], [11.8361, 1.9882, 13.0174], [9.8459, 0.7962, 14.4666], [3.9462, -2.7679, 9.7752], [3.9422, -0.3713, 11.43], [5.921, -1.5667, 13.036], [3.9445, -2.8133, 14.4611], [11.8303, -2.7523, 9.778], [11.8259, -0.3532, 11.4195], [13.812, -1.55, 12.9794], [11.9319, -2.6762, 14.5087], [13.8111, 0.8303, 9.7787], [5.9291, -3.9286, 11.4485], [7.9458, -5.142, 13.0636], [13.8254, 0.8035, 14.4672], [3.2676, 2.3933, 15.8853]]}}}, "across [010]": {"the hops in one period of r²SCAN's route, each in some orientation and sense": [2, 1], "limiting hop": {"r²SCAN": 2, "PBEsol": 2, "RPBE": 2}, "migration barrier, eV": {"r²SCAN": 0.64, "PBEsol": 0.54, "RPBE": 0.57, "spread": "0.10 eV, or 16% of their mean size"}, "activation energy, with its formation, eV": {"r²SCAN": 2.06, "PBEsol": 2.05, "RPBE": 1.73, "spread": "0.32 eV, or 17% of their mean size"}, "rates": {"r²SCAN unstable mode, i THz": 1.5, "r²SCAN Vineyard prefactor from form 1, in the fixed cell, THz": 2.2, "log10 of the passages over one such saddle each way, per second, over the number of defects in the lowest form": {"100 °C": {"r²SCAN": 3.7, "PBEsol": 5.0, "RPBE": 4.6, "spread": 1.3}, "300 °C": {"r²SCAN": 6.7, "PBEsol": 7.6, "RPBE": 7.3, "spread": 0.9}, "400 °C": {"r²SCAN": 7.6, "PBEsol": 8.3, "RPBE": 8.1, "spread": 0.7}}}, "log10 of the defect's own diffusion coefficient at 300 °C, in cm²/s": {"r²SCAN": -8.2, "PBEsol": -7.4, "RPBE": -7.6}, "log10 of δD, in cm³/s": {"100 °C": {"r²SCAN": -37.0, "PBEsol": -37.0, "RPBE": -32.7, "spread": 4.3}, "300 °C": {"r²SCAN": -27.4, "PBEsol": -27.3, "RPBE": -24.5, "spread": 2.9}, "400 °C": {"r²SCAN": -24.7, "PBEsol": -24.6, "RPBE": -22.3, "spread": 2.4}}, "limiting saddle, in r²SCAN": {"moving atoms": [{"element": "Pt", "off the straight line": 0.07, "neighbours": {"Si": "1 at 2.44", "Pt": "2 at 2.58, 1 at 2.99"}, "Bader charge": -0.36}], "structure": {"elements, in order": "Si8Pt16Si16Pt33", "positions": [[1.9719, 0.78, 7.3222], [5.9157, 0.78, 7.3222], [7.8876, 4.353, 7.3222], [7.8876, -2.793, 7.3222], [9.8595, 0.78, 7.3222], [3.9438, -2.793, 7.3222], [11.8314, -2.793, 7.3222], [13.8033, 0.78, 7.3222], [9.8595, -4.0353, 6.5], [3.9438, 2.0224, 8.1444], [5.9157, 3.1107, 6.5], [7.8876, 2.0224, 8.1444], [7.8876, 6.6837, 6.5], [1.9719, -1.5506, 8.1444], [7.8876, -0.4623, 6.5], [9.8595, -1.5506, 8.1444], [9.8595, 3.1107, 6.5], [11.8314, 2.0224, 8.1444], [3.9438, -0.4623, 6.5], [5.9157, -1.5506, 8.1444], [11.8314, -0.4623, 6.5], [13.8033, -1.5506, 8.1444], [5.9157, -4.0353, 6.5], [7.8876, -5.1236, 8.1444], [3.9438, 2.0084, 10.5897], [7.8427, 6.7063, 13.9435], [7.9025, 2.0242, 10.5772], [3.9438, -0.3759, 14.1283], [1.9807, -1.5403, 10.6031], [5.9494, 3.1641, 13.9174], [9.8648, -1.5599, 10.5943], [5.8935, -3.9787, 13.9431], [11.8314, 2.0246, 10.5902], [7.9325, -0.4397, 13.9435], [5.9069, -1.5403, 10.6031], [9.8817, 3.1673, 13.9431], [13.798, -1.5599, 10.5943], [9.8259, -3.982, 13.9174], [7.8727, -5.1218, 10.5772], [11.8314, -0.47, 13.9925], [1.9676, 0.8168, 9.7819], [9.8505, -3.9335, 11.4239], [3.9438, 1.9646, 12.9969], [1.8459, 0.8483, 14.4698], [5.92, 0.8168, 9.7819], [5.9248, 3.2125, 11.4239], [7.9389, 1.9932, 12.982], [6.0417, 0.8483, 14.4698], [7.8955, 4.3982, 9.7759], [7.8753, 6.7763, 11.4356], [1.9882, -1.5433, 13.0437], [7.9078, 4.3572, 14.4636], [7.8798, -2.7479, 9.7759], [7.8999, -0.3698, 11.4356], [9.8884, -1.6091, 13.0427], [7.8674, -2.7889, 14.4636], [9.8663, 0.8139, 9.7796], [9.8745, 3.2383, 11.4243], [11.8314, 2.0029, 13.017], [9.8851, 0.7841, 14.4616], [3.9438, -2.7427, 9.7739], [3.9438, -0.3579, 11.4591], [5.8994, -1.5433, 13.0437], [3.9438, -2.7599, 14.4854], [11.8314, -2.7613, 9.7778], [11.8314, -0.3624, 11.4469], [13.7745, -1.6091, 13.0427], [11.8314, -2.8807, 14.5463], [13.7965, 0.8139, 9.7796], [5.9007, -3.9078, 11.4243], [7.8363, -5.1528, 12.982], [13.7777, 0.7841, 14.4616], [3.9438, 1.2922, 15.9117]]}}}}, "for reference, copper's adatom on (111), calculated alike": {"migration barrier, eV": {"r²SCAN": 0.05, "PBEsol": 0.05, "RPBE": 0.05}, "activation energy, with its formation, eV": {"r²SCAN": 0.94, "PBEsol": 0.99, "RPBE": 0.75}}, "doubts": ["In r²SCAN the Pt vacancy on (101) forms for under 0.15 eV, so in equilibrium this face wouldn't stay as it was cut."], "run_times": ["r²SCAN relaxation of the crystal, and its stresses in each functional, in the DFT code (3 atoms): 110 s on 16 vCPUs (AMD EPYC).", "r²SCAN relaxation of the clean face in the DFT code (9 atoms): 11 s on 16 vCPUs (AMD EPYC).", "r²SCAN relaxation, 2 runs (72 to 73 atoms): 34 to 144 s each on 16 vCPUs (AMD EPYC, Intel Xeon 6975P-C).", "r²SCAN single point, with a search for lower electronic states, in the DFT code, 5 runs (72 to 73 atoms): 381 to 879 s each on 16 vCPUs (AMD EPYC, Intel Xeon).", "PBEsol single point, with a search for lower electronic states, in the DFT code, 5 runs (72 to 73 atoms): 114 to 390 s each on 16 vCPUs (AMD EPYC, Intel Xeon, Intel Xeon 6975P-C).", "RPBE single point, with a search for lower electronic states, in the DFT code, 5 runs (72 to 73 atoms): 171 to 358 s each on 16 vCPUs (Intel Xeon, Intel Xeon 6975P-C).", "r²SCAN vibrations in the DFT code (72 atoms): 3,559 s on 16 vCPUs (Intel Xeon).", "search for forms and paths on a learned potential (73 atoms): 2,581 s on 16 vCPUs (AMD EPYC).", "r²SCAN single points on proposed structures in the DFT code, 4 runs (73 atoms): 300 to 642 s each on 16 vCPUs (AMD EPYC, AMD EPYC 9755, Intel Xeon).", "r²SCAN relaxation (73 atoms): 13 s on one H100.", "r²SCAN climbing-image elastic band in the DFT code, 2 runs (73 atoms): 1,812 to 2,010 s each on 16 vCPUs (AMD EPYC 9755, Intel Xeon).", "r²SCAN vibrations, for some of the atoms, in the DFT code, 8 runs (73 atoms): 209 to 247 s each on one H100."]}